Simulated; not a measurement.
{"formula": "Li2ZrO3", "space_group": "C2/c", "property": "lattice thermal conductivity", "of": {"temperature_K": 300}, "method": {"name": "harmonic phonons by finite displacements in r²SCAN", "program": "Our DFT code for the forces and phonopy 4.13 for the interpolation, with our own scripts for the force constants and sums", "known_error": "In our tests of r²SCAN, 11 of 136 crystals with a measured structure had an imaginary mode, and in 7 crystals whose lowest mode was at 20i to 73i cm⁻¹, VASP's lay within 9 cm⁻¹ of it."}, "notes": ["Wavevectors q are in the reciprocal axes of the conventional cell.", "The remaining notes are on the crystal's structure and ground state.", "The gap in r²SCAN is typically 20 to 30% too narrow, by our tests."], "caution": "Some of these results are doubtful; see the notes after them.", "structure": {"cell": {"a": 5.371, "b": 9.034, "c": 5.397, "beta": 112.03}, "sites": [["Li", "4e", 0, 0.2413, 0.25], ["Li", "4e", 0, 0.925, 0.25], ["Zr", "4e", 0, 0.5913, 0.25], ["O", "4c", 0.25, 0.25, 0], ["O", "8f", 0.2309, 0.4243, 0.5127]], "relaxed_in": "r²SCAN", "starting_structure": "a calculated one from the Materials Project"}, "values": {"conductivity_W_per_m_K": null}, "ground_state": {"method": "r²SCAN", "program": "our DFT code", "energy_above_hull_meV_per_atom": 0, "magnetic_order": "none"}, "notes_on_the_results": {"notes": ["No conductivity was calculated, since the Boltzmann equation needs every phonon to be real.", "There are imaginary modes at 1 of the 6 wavevectors that were calculated. The lowest calculated mode is 52i cm⁻¹ at q = (1/2, 1/2, 1/2). It has 43% of its kinetic energy on Li, 32% on Zr and 25% on O. Li moves furthest. So the crystal would distort at 0 K, unless zero-point motion prevents it. Heat can make such a structure stable, which harmonic phonons can't show."]}, "run_times": {"this_property": ["Our DFT code, r²SCAN single point, 25 runs (12 atoms, 128 k-points): 10 to 16 s each on 4 vCPUs (AMD EPYC), summing to 5.8 min.", "Our DFT code, r²SCAN single point, 69 runs (24 atoms, 64 k-points): 7 to 13 s each on 16 vCPUs (AMD EPYC), summing to 11 min.", "Our DFT code, r²SCAN DFPT permittivity and Born charges with their ground state (12 atoms, 84 k-points, further k-points of its own for the field's response): 10 s on 16 vCPUs (AMD EPYC).", "phonopy, phonon spectrum and thermal properties from given force constants (12 atoms): 12 s on 4 vCPUs (Intel Xeon).", "phonopy, phonon density of states from given force constants (12 atoms): 5 s on 4 vCPUs (Intel Xeon).", "Together these used 3.4 vCPU-hours."]}}